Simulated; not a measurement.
{"formula": "Mn3O4", "space_group": "I4_1/amd", "property": "the elastic constants, and the bulk, shear and Young's moduli", "method": {"name": "small strains, starting from the crystal as relaxed in SCAN", "program": "VASP 6.6.1", "run_in": "SCAN", "as_run": ["VASP strained the relaxed crystal, in SCAN."], "in_general": "The cell is strained slightly along each independent direction, its atoms are relaxed, and the elastic constants are read from the stresses, in the ground state's own method and magnetic order. The moduli are Hill's means for a dense polycrystal at 0 K. They say how a perfect crystal gives at first, and nothing of when it yields or breaks. Our DFT code, VASP or ABINIT gives the forces and stresses, and our own scripts fit the constants to them. Outside our DFT code they also relax the atoms, and they correct VASP's stress for its cutoff."}, "notes": ["VASP strained the relaxed crystal, in SCAN."], "values": {"bulk_modulus_in_GPa": 147, "shear_modulus_in_GPa": 49, "Young's_modulus_in_GPa": 133}, "structure": {"origin_choice": 2, "cell": {"a": 5.739, "c": 9.396}, "sites": [["Mn", "4a", 0, 0.75, 0.125], ["Mn", "8d", 0, 0, 0.5], ["O", "16h", 0, 0.0272, 0.2571]], "relaxed_in": "SCAN", "starting_structure": "a measured one from the Crystallography Open Database"}, "notes_on_the_results": {"notes": ["Elastic constants in GPa (atoms relaxed under strains of about 1%, x along a and y in the plane of a and b, averaged over magnetic domains): C₁₁ = 277, C₁₂ = 94.1, C₁₃ = 111, C₃₃ = 170, C₄₄ = 50.5, C₆₆ = 27.4.", "A polycrystal, by Hill's mean: bulk modulus 147 GPa, shear modulus 49.1 GPa, Young's modulus 133 GPa, Poisson's ratio 0.35."]}, "run_times": {"this_calculation": ["The learned potential PET-OMat, finite-difference Hessian to precondition DFT's relaxation, 7 runs (14 atoms): 11 to 13 s each on 4 vCPUs (AMD EPYC), summing to 84 s.", "VASP, SCAN relaxation in a fixed cell for the elastic constants, 3 runs (14 atoms, 5×5×5 k-mesh, spin-polarised): from 17 min (5 steps) to 65 min (7 steps) on 16 vCPUs, summing to 1.8 h.", "VASP, SCAN relaxation in a fixed cell for the elastic constants, 4 runs (14 atoms, 5×5×5 k-mesh, spin-polarised): from 23 min (5 steps) to 35 min (6 steps) on 32 vCPUs (AMD EPYC), summing to 1.8 h.", "Together these used 86 vCPU-hours."]}}